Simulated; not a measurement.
{"formula": "Ba2Pd6AlB", "space_group": "R-3m", "property": "Bader charges", "method": {"name": "r²SCAN, with Bader's analysis of the density", "program": "our DFT code", "known_error": "In our tests on over 100 crystals, our DFT code's and VASP's mean charges of an element differed by 0.01 e in the median, and by about 0.3 e at most, in perchlorates, where our DFT code's match a calculation with all the electrons."}, "notes": ["A Bader charge is not an oxidation state: in a salt it's usually smaller, and in an alloy it also counts how the atoms share the space.", "Our own script averages the atoms' charges, and gives any maximum of the density on a bond between two like atoms of a non-metal or metalloid to those atoms.", "Electrons between the atoms, as in an electride, count as an atom's unless the density has a maximum there."], "structure": {"cell": {"a": 6.033, "c": 18.635}, "sites": [["Ba", "6c", 0, 0, 0.2783], ["Pd", "18h", 0.1545, 0.8455, 0.1095], ["Al", "3a", 0, 0, 0], ["B", "3b", 0, 0, 0.5]], "relaxed_in": "r²SCAN", "starting_structure": "a calculated one from the Alexandria database"}, "values": {"mean_charges_e": {"Ba": 1.26, "Pd": -0.66, "Al": 1.4, "B": 0.04}, "mean_basin_volumes_Å3": {"Ba": 24.3, "Pd": 21.6, "Al": 10.2, "B": 7.6}}, "ground_state": {"method": "r²SCAN", "program": "our DFT code", "energy_above_hull_meV_per_atom": 89, "magnetic_order": "none"}, "run_times": {"this_property": ["Our DFT code, r²SCAN single point with Bader charges (10 atoms, 448 k-points): 69 s on 4 vCPUs (Intel Xeon)."]}}